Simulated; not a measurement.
{"material": "amorphous Sr₀.₈Hf₀.₂O₀.₇₃N₀.₃₁ on SiGe", "family": "amorphous insulators on silicon, germanium and other cubic channels", "design": {"channel": "SiGe", "host": "Sr", "guest": "Hf", "share": 0.2, "nitrogen": 0.3}, "what": "one periodic stack of amorphous Sr₀.₈Hf₀.₂O₀.₇₃N₀.₃₁ and SiGe(001), with two interfaces", "formula": "Hf12Sr47Ge44N22O54Si44", "method": "A stack is periodic, with two abrupt interfaces on SiGe(001), and has no native oxide, interlayer, hydrogen or fixed charge. The insulator has just enough extra anions to take the electrons of the faces' cut bonds. The channel is an unstrained, ordered cell of eight atoms, and not a random alloy. The insulator was melted and quenched between the faces by the learned potential PET-MAD, with every mass set to 25 u, under restraints that keep the channel whole, its back bonds free of anions, the anions apart and the film unpolarised. Then r²SCAN relaxed it for up to about eight steps at one k-point, with the channel's inner planes held, and lined up the two sides by the potentials at their atoms. The insulator's edges are medians over 6 cells of the glass alone, which PET-MAD quenched and r²SCAN relaxed. They are from PBE0 with 1/ε∞ of exact exchange, in one snapshot of PET-MAD's zero-point and 300 K vibrations. The channel's edges are HSE06's at r²SCAN's lattice, with the valence edge raised as spin–orbit coupling raises r²SCAN's. The code is our DFT code, but for the channel's lattice and spin–orbit shift and the glass's ε∞, which are VASP's.", "check_against_measurements": {"summary": "This method failed its check, against internal photoemission from one group on 12 channels and photoemission from seven groups on silicon. Between channels, a change in the insulator's conduction edge over the channel's valence edge was 0.68 eV off (root mean square), where 0.5 was allowed and predicting no change gives 0.70. A change of insulator was 0.69 eV off for electrons, against 0.64, and 0.87 for holes, against 0.92. Without silica, both were about twice as far off as predicting no change. Against internal photoemission, the conduction edges of insulators other than silica lay 0.5 eV too low on silicon, on average, and 0.5 eV too high on germanium. Barriers for holes were 0.7 eV too high on average, and Al₂O₃'s and HfO₂'s on silicon 0.9 to 2.3 eV too high. Nine of the alloy channels weren't compared, SiGe among them. The channel's gap, which the barrier for electrons subtracts, is unchecked, as are the density, the permittivity and the bonds.", "properties": {}}, "caveats": ["The potential feels no long-range field, and it sets where the ions near the interface end up, and so the interface's dipole. Melting eight pairs again in r²SCAN moved their mean barriers by up to 0.7 eV, and the standard errors leave that out.", "A stack has a gap if r²SCAN gives it over 0.3 eV at its one k-point. The others are averaged in, and the mean is unsound if they are the majority.", "By our own rule, a cell is partly crystallised if its cations' strongest Bragg peak is over half a perfect crystal's. Glassy ones have 0.15 to 0.4 of it, and some lie between.", "The hybrid's gaps of these glasses can miss those of real films by about 2 eV either way. Silica's is 9.9 eV against a measured 8.9 (Afanas'ev and Stesmans, 2000)."], "this_stack": {"electron_barrier_ev": 0.473, "hole_barrier_ev": 1.471, "r2scan_gap_at_one_k_point_ev": 0.331}, "mean_of_all_stacks": {"electron_barrier_ev": null, "hole_barrier_ev": null, "percent_with_a_gap": 30.0}, "partly_crystallised": false, "strongest_bragg_peak_of_the_cations": 0.238, "mean_atom_of_the_channel_faces": {"bonds_to_insulator_anions": 1.875, "bonds_to_insulator_cations": 0.0, "bonds_along_the_face": 0.0, "share_with_under_four_bonds": 0.125}, "largest_force_left_ev_angstrom": 0.093, "quench_ps": 13.8, "structure_from_learned_potential": {"lattice_angstrom": [[11.106, 0.0, 0.0], [0.0, 11.106, 0.0], [0.0, 0.0, 37.099]], "sites_fractional": [["Si", 0.9766, 0.9875, 0.3783], ["Ge", 0.2641, 0.2541, 0.3778], ["Si", 0.0037, 0.4692, 0.3724], ["Ge", 0.261, 0.7755, 0.3761], ["Si", 0.4898, 0.9772, 0.3731], ["Ge", 0.7753, 0.2756, 0.378], ["Si", 0.4738, 0.4701, 0.3792], ["Ge", 0.7807, 0.7726, 0.3774], ["Si", 0.1322, 0.3603, 0.3347], ["Ge", 0.3851, 0.1259, 0.3373], ["Si", 0.116, 0.8823, 0.3381], ["Ge", 0.3747, 0.6184, 0.3402], ["Si", 0.6247, 0.3802, 0.3395], ["Ge", 0.8773, 0.1267, 0.3384], ["Si", 0.6266, 0.868, 0.3373], ["Ge", 0.8908, 0.6234, 0.3385], ["Si", 0.0019, 0.2449, 0.2991], ["Ge", 0.2485, 0.0034, 0.3006], ["Si", 0.0048, 0.7518, 0.2998], ["Ge", 0.2467, 0.5004, 0.2999], ["Si", 0.5079, 0.2535, 0.3005], ["Ge", 0.7475, 0.0013, 0.3006], ["Si", 0.5011, 0.7442, 0.301], ["Ge", 0.7488, 0.5058, 0.3013], ["Si", 0.1223, 0.125, 0.2619], ["Ge", 0.3778, 0.375, 0.2619], ["Si", 0.1223, 0.625, 0.2619], ["Ge", 0.3778, 0.875, 0.2619], ["Si", 0.6223, 0.125, 0.2619], ["Ge", 0.8778, 0.375, 0.2619], ["Si", 0.6223, 0.625, 0.2619], ["Ge", 0.8778, 0.875, 0.2619], ["Si", 0.0027, 0.0, 0.2245], ["Ge", 0.2472, 0.25, 0.2245], ["Si", 0.0027, 0.5, 0.2245], ["Ge", 0.2472, 0.75, 0.2245], ["Si", 0.5027, 0.0, 0.2245], ["Ge", 0.7472, 0.25, 0.2245], ["Si", 0.5027, 0.5, 0.2245], ["Ge", 0.7472, 0.75, 0.2245], ["Si", 0.1223, 0.375, 0.1871], ["Ge", 0.3778, 0.125, 0.1871], ["Si", 0.1223, 0.875, 0.1871], ["Ge", 0.3778, 0.625, 0.1871], ["Si", 0.6223, 0.375, 0.1871], ["Ge", 0.8778, 0.125, 0.1871], ["Si", 0.6223, 0.875, 0.1871], ["Ge", 0.8778, 0.625, 0.1871], ["Si", 0.0027, 0.25, 0.1497], ["Ge", 0.2472, 0.0, 0.1497], ["Si", 0.0027, 0.75, 0.1497], ["Ge", 0.2472, 0.5, 0.1497], ["Si", 0.5027, 0.25, 0.1497], ["Ge", 0.7472, 0.0, 0.1497], ["Si", 0.5027, 0.75, 0.1497], ["Ge", 0.7472, 0.5, 0.1497], ["Si", 0.1223, 0.125, 0.1123], ["Ge", 0.3778, 0.375, 0.1123], ["Si", 0.1223, 0.625, 0.1123], ["Ge", 0.3778, 0.875, 0.1123], ["Si", 0.6223, 0.125, 0.1123], ["Ge", 0.8778, 0.375, 0.1123], ["Si", 0.6223, 0.625, 0.1123], ["Ge", 0.8778, 0.875, 0.1123], ["Si", 0.9966, 0.0095, 0.0756], ["Ge", 0.2464, 0.2512, 0.0727], ["Si", 0.0093, 0.5021, 0.0741], ["Ge", 0.2542, 0.7426, 0.0723], ["Si", 0.5082, 0.998, 0.0735], ["Ge", 0.7417, 0.2495, 0.0745], ["Si", 0.4939, 0.5068, 0.0731], ["Ge", 0.7518, 0.7468, 0.0752], ["Si", 0.122, 0.3797, 0.0335], ["Ge", 0.3998, 0.1435, 0.0358], ["Si", 0.1186, 0.8798, 0.0421], ["Ge", 0.3791, 0.623, 0.027], ["Si", 0.6153, 0.3786, 0.0389], ["Ge", 0.8785, 0.1371, 0.0356], ["Si", 0.6246, 0.8611, 0.036], ["Ge", 0.8928, 0.6347, 0.0378], ["Si", 0.9609, 0.3001, 0.9978], ["Ge", 0.268, 0.9943, 0.013], ["Si", 0.9998, 0.7783, 0.9989], ["Ge", 0.2593, 0.4632, 0.986], ["Si", 0.4939, 0.2946, 0.9913], ["Ge", 0.7743, 0.9734, 0.0018], ["Si", 0.5551, 0.7123, 0.9917], ["Ge", 0.7559, 0.5016, 0.0076], ["Sr", 0.5109, 0.215, 0.4427], ["Sr", 0.2689, 0.1311, 0.6908], ["Hf", 0.7785, 0.9609, 0.9045], ["O", 0.3164, 0.9316, 0.8858], ["N", 0.8976, 0.1587, 0.5011], ["O", 0.0337, 0.4908, 0.5615], ["N", 0.511, 0.9392, 0.5626], ["O", 0.5826, 0.4445, 0.667], ["O", 0.6033, 0.0603, 0.4897], ["O", 0.1811, 0.2963, 0.8672], ["N", 0.8514, 0.3926, 0.9827], ["Sr", 0.7915, 0.8777, 0.6817], ["N", 0.1679, 0.0294, 0.832], ["Hf", 0.1139, 0.3082, 0.9195], ["Sr", 0.8659, 0.369, 0.53], ["Hf", 0.2701, 0.1165, 0.8703], ["Sr", 0.389, 0.3286, 0.7952], ["N", 0.4951, 0.7738, 0.4929], ["O", 0.0984, 0.2655, 0.68], ["O", 0.6387, 0.3342, 0.7777], ["Sr", 0.4569, 0.3619, 0.8996], ["N", 0.6847, 0.4163, 0.8848], ["Sr", 0.3644, 0.7308, 0.5666], ["Sr", 0.3504, 0.6592, 0.7639], ["Sr", 0.3822, 0.5277, 0.663], ["O", 0.237, 0.478, 0.7802], ["O", 0.4496, 0.6525, 0.6186], ["O", 0.7443, 0.7039, 0.4215], ["Sr", 0.998, 0.1825, 0.8432], ["O", 0.7714, 0.6654, 0.6971], ["O", 0.9276, 0.047, 0.8964], ["O", 0.8317, 0.2612, 0.5879], ["O", 0.0382, 0.0593, 0.412], ["N", 0.725, 0.2435, 0.4231], ["Hf", 0.0644, 0.6197, 0.9249], ["Sr", 0.6636, 0.6031, 0.6276], ["Sr", 0.167, 0.8153, 0.6874], ["Sr", 0.935, 0.6664, 0.767], ["O", 0.5539, 0.0172, 0.4107], ["O", 0.8704, 0.8728, 0.7442], ["O", 0.0317, 0.797, 0.8196], ["Sr", 0.471, 0.8417, 0.6653], ["N", 0.0845, 0.7482, 0.963], ["O", 0.378, 0.193, 0.7431], ["N", 0.658, 0.6059, 0.9822], ["O", 0.9013, 0.8834, 0.9847], ["Sr", 0.7566, 0.3219, 0.6498], ["O", 0.8095, 0.9534, 0.5688], ["N", 0.0045, 0.6751, 0.4956], ["O", 0.2728, 0.6018, 0.5167], ["Sr", 0.6137, 0.5368, 0.822], ["Hf", 0.6689, 0.8578, 0.581], ["Sr", 0.2647, 0.4714, 0.4394], ["O", 0.6453, 0.0578, 0.8869], ["N", 0.8463, 0.5861, 0.8269], ["O", 0.5156, 0.7812, 0.9542], ["O", 0.974, 0.7626, 0.6507], ["Sr", 0.9543, 0.6797, 0.5884], ["O", 0.3234, 0.8129, 0.8122], ["O", 0.0873, 0.5295, 0.4034], ["O", 0.5682, 0.2259, 0.9596], ["N", 0.175, 0.4718, 0.9404], ["Sr", 0.6545, 0.5088, 0.7257], ["O", 0.1555, 0.9916, 0.7295], ["Sr", 0.9783, 0.2539, 0.4438], ["N", 0.9078, 0.5885, 0.9], ["O", 0.102, 0.3942, 0.4837], ["O", 0.2127, 0.1559, 0.9224], ["Sr", 0.2376, 0.2353, 0.5125], ["Sr", 0.694, 0.6312, 0.9185], ["Sr", 0.5124, 0.9298, 0.8484], ["Sr", 0.1023, 0.4082, 0.7343], ["O", 0.9692, 0.1984, 0.7697], ["O", 0.319, 0.0183, 0.489], ["Sr", 0.6582, 0.8436, 0.7612], ["Sr", 0.7171, 0.1298, 0.5434], ["Sr", 0.3028, 0.7717, 0.9359], ["O", 0.7816, 0.236, 0.7173], ["O", 0.0156, 0.2258, 0.9625], ["N", 0.4233, 0.1717, 0.8508], ["N", 0.3795, 0.8826, 0.3863], ["Hf", 0.1944, 0.8499, 0.8466], ["O", 0.2941, 0.9574, 0.9678], ["O", 0.3912, 0.349, 0.4821], ["N", 0.8793, 0.8877, 0.3966], ["O", 0.4216, 0.478, 0.8461], ["O", 0.0666, 0.6115, 0.7125], ["O", 0.6029, 0.9456, 0.7075], ["O", 0.7092, 0.4939, 0.4958], ["Sr", 0.9707, 0.1278, 0.709], ["O", 0.3506, 0.6966, 0.7002], ["O", 0.8374, 0.3088, 0.8243], ["Hf", 0.4808, 0.9479, 0.5078], ["Sr", 0.9974, 0.7076, 0.4283], ["O", 0.5721, 0.0165, 0.793], ["Hf", 0.1042, 0.5402, 0.515], ["Hf", 0.848, 0.4428, 0.865], ["O", 0.5131, 0.542, 0.4167], ["Sr", 0.0026, 0.0415, 0.5494], ["N", 0.1432, 0.7083, 0.8833], ["Hf", 0.8239, 0.3115, 0.7677], ["Sr", 0.7747, 0.256, 0.9339], ["O", 0.1882, 0.8637, 0.5579], ["Sr", 0.4916, 0.5249, 0.5017], ["O", 0.2954, 0.9602, 0.6518], ["Hf", 0.9129, 0.7152, 0.8581], ["O", 0.8809, 0.4607, 0.7473], ["Sr", 0.6406, 0.1998, 0.8358], ["N", 0.8904, 0.5009, 0.6375], ["N", 0.3831, 0.3591, 0.3926], ["O", 0.7312, 0.6957, 0.5666], ["Sr", 0.0164, 0.9714, 0.779], ["O", 0.7218, 0.0019, 0.9566], ["Sr", 0.7685, 0.6947, 0.5021], ["Sr", 0.3293, 0.0196, 0.7786], ["N", 0.7628, 0.8086, 0.876], ["Sr", 0.2466, 0.0082, 0.4254], ["Sr", 0.2112, 0.8069, 0.4954], ["Sr", 0.0347, 0.3293, 0.6099], ["Hf", 0.929, 0.6146, 0.6771], ["Sr", 0.7245, 0.4775, 0.4314], ["N", 0.8921, 0.3888, 0.391], ["O", 0.9542, 0.3215, 0.8941], ["Sr", 0.073, 0.0063, 0.9467], ["Sr", 0.4978, 0.0243, 0.9455], ["O", 0.2073, 0.7711, 0.4236], ["N", 0.385, 0.373, 0.9712], ["Sr", 0.2152, 0.5122, 0.8445], ["O", 0.1601, 0.181, 0.5713], ["Sr", 0.5261, 0.7634, 0.4269], ["Sr", 0.766, 0.0399, 0.4461], ["Sr", 0.5869, 0.1395, 0.736], ["O", 0.5643, 0.643, 0.7687], ["O", 0.6639, 0.8269, 0.6323], ["Sr", 0.2912, 0.0189, 0.5905]]}, "structure_after_r2scan": {"lattice_angstrom": [[11.106, 0.0, 0.0], [0.0, 11.106, 0.0], [0.0, 0.0, 37.099]], "sites_fractional": [["Si", 0.9699, 0.9857, 0.3795], ["Ge", 0.2575, 0.2507, 0.3803], ["Si", 0.9983, 0.4651, 0.3733], ["Ge", 0.2547, 0.7754, 0.3766], ["Si", 0.4845, 0.9743, 0.3737], ["Ge", 0.7691, 0.2727, 0.3789], ["Si", 0.4695, 0.4683, 0.3807], ["Ge", 0.7774, 0.7705, 0.376], ["Si", 0.13, 0.3584, 0.3355], ["Ge", 0.3803, 0.1256, 0.3377], ["Si", 0.1123, 0.883, 0.3377], ["Ge", 0.3719, 0.6171, 0.3406], ["Si", 0.6214, 0.3801, 0.3393], ["Ge", 0.8743, 0.125, 0.338], ["Si", 0.6227, 0.8678, 0.3369], ["Ge", 0.8891, 0.6218, 0.3381], ["Si", 0.0006, 0.2449, 0.2994], ["Ge", 0.247, 0.0018, 0.3007], ["Si", 0.0033, 0.7508, 0.2998], ["Ge", 0.2444, 0.4972, 0.3003], ["Si", 0.5048, 0.2518, 0.3009], ["Ge", 0.7457, 0.999, 0.3004], ["Si", 0.499, 0.7431, 0.3011], ["Ge", 0.7475, 0.5033, 0.3013], ["Si", 0.1223, 0.125, 0.2619], ["Ge", 0.3778, 0.375, 0.2619], ["Si", 0.1223, 0.625, 0.2619], ["Ge", 0.3778, 0.875, 0.2619], ["Si", 0.6223, 0.125, 0.2619], ["Ge", 0.8778, 0.375, 0.2619], ["Si", 0.6223, 0.625, 0.2619], ["Ge", 0.8778, 0.875, 0.2619], ["Si", 0.0027, 0.0, 0.2245], ["Ge", 0.2472, 0.25, 0.2245], ["Si", 0.0027, 0.5, 0.2245], ["Ge", 0.2472, 0.75, 0.2245], ["Si", 0.5027, 0.0, 0.2245], ["Ge", 0.7472, 0.25, 0.2245], ["Si", 0.5027, 0.5, 0.2245], ["Ge", 0.7472, 0.75, 0.2245], ["Si", 0.1223, 0.375, 0.1871], ["Ge", 0.3778, 0.125, 0.1871], ["Si", 0.1223, 0.875, 0.1871], ["Ge", 0.3778, 0.625, 0.1871], ["Si", 0.6223, 0.375, 0.1871], ["Ge", 0.8778, 0.125, 0.1871], ["Si", 0.6223, 0.875, 0.1871], ["Ge", 0.8778, 0.625, 0.1871], ["Si", 0.0027, 0.25, 0.1497], ["Ge", 0.2472, 0.0, 0.1497], ["Si", 0.0027, 0.75, 0.1497], ["Ge", 0.2472, 0.5, 0.1497], ["Si", 0.5027, 0.25, 0.1497], ["Ge", 0.7472, 0.0, 0.1497], ["Si", 0.5027, 0.75, 0.1497], ["Ge", 0.7472, 0.5, 0.1497], ["Si", 0.1223, 0.125, 0.1123], ["Ge", 0.3778, 0.375, 0.1123], ["Si", 0.1223, 0.625, 0.1123], ["Ge", 0.3778, 0.875, 0.1123], ["Si", 0.6223, 0.125, 0.1123], ["Ge", 0.8778, 0.375, 0.1123], ["Si", 0.6223, 0.625, 0.1123], ["Ge", 0.8778, 0.875, 0.1123], ["Si", 0.996, 0.009, 0.0762], ["Ge", 0.2456, 0.2506, 0.0731], ["Si", 0.009, 0.5018, 0.0743], ["Ge", 0.2551, 0.7424, 0.0727], ["Si", 0.5077, 0.9971, 0.0738], ["Ge", 0.7419, 0.2485, 0.0748], ["Si", 0.4927, 0.5059, 0.073], ["Ge", 0.7511, 0.7471, 0.0755], ["Si", 0.1192, 0.3761, 0.0338], ["Ge", 0.3999, 0.1428, 0.0361], ["Si", 0.1135, 0.8753, 0.043], ["Ge", 0.3769, 0.6221, 0.0264], ["Si", 0.6147, 0.377, 0.0392], ["Ge", 0.8772, 0.1344, 0.0356], ["Si", 0.6225, 0.8598, 0.036], ["Ge", 0.8897, 0.6324, 0.038], ["Si", 0.9586, 0.2967, 0.9985], ["Ge", 0.2683, 0.9877, 0.0152], ["Si", 0.996, 0.7752, 0.9996], ["Ge", 0.2569, 0.4578, 0.9867], ["Si", 0.493, 0.2918, 0.9922], ["Ge", 0.7727, 0.9707, 0.0031], ["Si", 0.5532, 0.7108, 0.9923], ["Ge", 0.7536, 0.4991, 0.0075], ["Sr", 0.4989, 0.2124, 0.4408], ["Sr", 0.2649, 0.1225, 0.6913], ["Hf", 0.7717, 0.9549, 0.9059], ["O", 0.3058, 0.923, 0.8864], ["N", 0.8724, 0.1689, 0.5023], ["O", 0.0472, 0.4956, 0.563], ["N", 0.4791, 0.9207, 0.5617], ["O", 0.5831, 0.4377, 0.6644], ["O", 0.5803, 0.0628, 0.49], ["O", 0.1758, 0.2876, 0.8677], ["N", 0.85, 0.3892, 0.983], ["Sr", 0.7758, 0.8736, 0.6829], ["N", 0.1599, 0.0217, 0.8317], ["Hf", 0.1108, 0.3008, 0.9204], ["Sr", 0.8655, 0.3791, 0.5309], ["Hf", 0.2623, 0.1082, 0.8703], ["Sr", 0.3818, 0.3188, 0.7955], ["N", 0.5226, 0.7688, 0.4909], ["O", 0.0985, 0.2621, 0.6805], ["O", 0.6306, 0.3223, 0.7776], ["Sr", 0.4555, 0.3505, 0.9002], ["N", 0.6787, 0.4072, 0.8862], ["Sr", 0.3573, 0.7128, 0.5652], ["Sr", 0.3431, 0.6495, 0.7633], ["Sr", 0.3822, 0.5154, 0.6607], ["O", 0.2288, 0.4698, 0.7805], ["O", 0.449, 0.6418, 0.6169], ["O", 0.7402, 0.6935, 0.4182], ["Sr", 0.9908, 0.1765, 0.8438], ["O", 0.7551, 0.6594, 0.6924], ["O", 0.9193, 0.0429, 0.8972], ["O", 0.8456, 0.2583, 0.5873], ["O", 0.0294, 0.0569, 0.4134], ["N", 0.7152, 0.2415, 0.4237], ["Hf", 0.0582, 0.6116, 0.926], ["Sr", 0.6666, 0.6075, 0.627], ["Sr", 0.1585, 0.808, 0.6883], ["Sr", 0.9299, 0.6589, 0.769], ["O", 0.55, 0.0123, 0.4112], ["O", 0.858, 0.8592, 0.7454], ["O", 0.0245, 0.7893, 0.82], ["Sr", 0.4592, 0.8308, 0.6656], ["N", 0.0784, 0.7423, 0.9635], ["O", 0.3737, 0.1833, 0.7437], ["N", 0.6566, 0.6057, 0.9826], ["O", 0.8981, 0.88, 0.9854], ["Sr", 0.7607, 0.3201, 0.6497], ["O", 0.7648, 0.9847, 0.5696], ["N", 0.9914, 0.6638, 0.4958], ["O", 0.2667, 0.6039, 0.5097], ["Sr", 0.6098, 0.5207, 0.821], ["Hf", 0.6485, 0.863, 0.5807], ["Sr", 0.2543, 0.4635, 0.4405], ["O", 0.6365, 0.0481, 0.8883], ["N", 0.8395, 0.5802, 0.8285], ["O", 0.5108, 0.7775, 0.9545], ["O", 0.9655, 0.7667, 0.6513], ["Sr", 0.9737, 0.6949, 0.5867], ["O", 0.315, 0.8037, 0.8127], ["O", 0.0799, 0.5235, 0.405], ["O", 0.5664, 0.2223, 0.9605], ["N", 0.1702, 0.4644, 0.9413], ["Sr", 0.6492, 0.5006, 0.724], ["O", 0.1471, 0.9852, 0.7301], ["Sr", 0.9675, 0.2488, 0.4452], ["N", 0.9003, 0.5821, 0.9016], ["O", 0.0941, 0.3836, 0.4857], ["O", 0.2086, 0.1484, 0.9231], ["Sr", 0.2317, 0.2222, 0.5128], ["Sr", 0.6843, 0.6243, 0.9182], ["Sr", 0.5029, 0.9206, 0.8501], ["Sr", 0.0932, 0.4071, 0.7334], ["O", 0.9603, 0.1893, 0.7702], ["O", 0.3016, 0.9939, 0.4904], ["Sr", 0.647, 0.8317, 0.7629], ["Sr", 0.6835, 0.1526, 0.5391], ["Sr", 0.2969, 0.7656, 0.9369], ["O", 0.7768, 0.2261, 0.7168], ["O", 0.0124, 0.2207, 0.9632], ["N", 0.4155, 0.1596, 0.8497], ["N", 0.3743, 0.88, 0.3868], ["Hf", 0.1855, 0.8414, 0.8469], ["O", 0.2907, 0.9492, 0.9703], ["O", 0.3838, 0.3397, 0.4833], ["N", 0.8716, 0.8857, 0.3967], ["O", 0.4173, 0.468, 0.8466], ["O", 0.054, 0.6105, 0.7134], ["O", 0.5856, 0.9326, 0.7097], ["O", 0.7003, 0.4875, 0.4979], ["Sr", 0.9699, 0.1234, 0.7092], ["O", 0.3407, 0.6802, 0.6989], ["O", 0.8286, 0.3041, 0.8244], ["Hf", 0.4703, 0.9346, 0.5066], ["Sr", 0.9862, 0.7013, 0.428], ["O", 0.5688, 0.0068, 0.7945], ["Hf", 0.1018, 0.5354, 0.5141], ["Hf", 0.8419, 0.4355, 0.8665], ["O", 0.5097, 0.5347, 0.4191], ["Sr", 0.955, 0.0861, 0.5588], ["N", 0.1343, 0.7001, 0.884], ["Hf", 0.8154, 0.3023, 0.7679], ["Sr", 0.7721, 0.2487, 0.9352], ["O", 0.1618, 0.8164, 0.5649], ["Sr", 0.4844, 0.5248, 0.4958], ["O", 0.2839, 0.9509, 0.6526], ["Hf", 0.9078, 0.7079, 0.8596], ["O", 0.8693, 0.4537, 0.7481], ["Sr", 0.6336, 0.1853, 0.8359], ["N", 0.8932, 0.4965, 0.6385], ["N", 0.3775, 0.3584, 0.3932], ["O", 0.7355, 0.7108, 0.568], ["Sr", 0.0058, 0.9636, 0.7795], ["O", 0.7194, 0.0005, 0.9579], ["Sr", 0.7553, 0.6941, 0.504], ["Sr", 0.3224, 0.0114, 0.7795], ["N", 0.7584, 0.8024, 0.8777], ["Sr", 0.2353, 0.9985, 0.4262], ["Sr", 0.1688, 0.8123, 0.5003], ["Sr", 0.042, 0.341, 0.6121], ["Hf", 0.9209, 0.6166, 0.6766], ["Sr", 0.723, 0.4735, 0.4329], ["N", 0.8872, 0.3832, 0.3913], ["O", 0.9513, 0.3161, 0.8947], ["Sr", 0.0682, 0.9995, 0.947], ["Sr", 0.4949, 0.02, 0.9477], ["O", 0.1926, 0.7723, 0.4226], ["N", 0.384, 0.3694, 0.972], ["Sr", 0.2104, 0.5037, 0.845], ["O", 0.1543, 0.1745, 0.5722], ["Sr", 0.5276, 0.759, 0.4248], ["Sr", 0.7495, 0.037, 0.4472], ["Sr", 0.5815, 0.1287, 0.737], ["O", 0.5564, 0.6293, 0.768], ["O", 0.6483, 0.8358, 0.6321], ["Sr", 0.2651, 0.9939, 0.5905]]}, "definitions": "The barrier for holes is the channel's valence edge less the insulator's, and that for electrons is the insulator's conduction edge less the channel's. By our own rule, the glass's valence edge passes over one filled level for every 20 anions, which in oxides usually puts it 0.2 to 0.7 eV under the highest, and with nitrogen can put it further. Its conduction edge passes over up to as many empty levels that are spread over fewer than ten atoms.", "notes_on_the_results": {"why_null": "Most of this design's stacks have no gap, so charge can cross their interfaces and pin the line-up. The mean barriers are left null, as are those of each stack with no gap."}, "run_times": ["r²SCAN and HSE06 on the channel's crystal in our DFT code (8 atoms): 40 s on 16 vCPUs (AMD EPYC).", "melt, quench and vibrations of the glass with PET-MAD, 6 runs (102 atoms): 1,720 to 3,117 s each on 4 vCPUs (AMD EPYC).", "r²SCAN relaxation of the glass in our DFT code, 6 runs (102 atoms): 354 to 1,417 s each on 16 vCPUs (Intel Xeon).", "levels of the glass in our DFT code, once with HSE06 and twice with dielectric-dependent PBE0, 6 runs (102 atoms): 553 to 1,853 s each on 16 vCPUs (AMD EPYC, Intel Xeon).", "melt and quench of the insulator on the channel with PET-MAD, 10 runs (223 atoms): 496 to 1,377 s each on 16 vCPUs (AMD EPYC, Intel Xeon).", "r²SCAN relaxation of the stack in our DFT code, 10 runs (223 atoms): 340 to 1,038 s each on 16 vCPUs (AMD EPYC, Intel Xeon)."]}